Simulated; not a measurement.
{"formula": "AgTaF6", "space_group": "R-3", "property": "orbital make-up of the electronic states", "method": {"name": "r²SCAN, with Löwdin's projections of the states", "program": "our DFT code", "known_error": "In our tests on 61 crystals, our DFT code and VASP agreed within 0.05 eV on a centre and 1 point on a share nine times in ten, but another choice of orbitals often changes a share by 10 to 60% of itself, and typically moves a centre by 0.1 eV, or by 0.3 for an early metal's d and 0.7 for a metal's p."}, "notes": ["Our DFT code projects the states on free atoms' orbitals, made orthogonal by Löwdin's method, and our own script averages over energy, so counts and shares are approximate.", "A shell's centre is the mean energy of the middle 80% of its filled states, over all its element's atoms, and its marks are the means around their 10% and 90% points. Its count includes its share of the bonds, so a formally empty shell has one too.", "What a shell has below the lowest energy that is counted, as in the 2s bands of N, O and F, is left out, so its count can be short.", "Energies are from the valence-band top, and states are counted down to −12 eV. A shell may have gaps between its marks, so its centre is a mean and needn't be a level. Weight in a distant band can pull a mark far out, and the centre too.", "The shares of the highest filled and the lowest empty state are means over any states that are degenerate with them. Those within 0.3 eV can differ, since a flatter band nearby can outweigh that state.", "The rest of the states lies in shells that aren't named, such as most elements' outer s, or in no orbital, as between the atoms. Most metals' empty p shells aren't projected on, so their neighbours' counts and shares take in part of that weight.", "These states are calculated without spin–orbit coupling, which would split Ta 5d.", "The remaining notes are on the crystal's structure and ground state.", "r²SCAN puts Cu's and Ag's filled d levels too high, so such a compound's gap is typically 1 to 2 eV too narrow, and can close.", "With spin–orbit coupling a gap in r²SCAN is usually too narrow, so it needn't be nearer the real one than the gap without."], "values": {"filled_shells": {"Ag 4d": {"electrons_per_atom": 10.0, "centre_eV": -0.5, "lower_mark_eV": -1.5, "upper_mark_eV": -0.1}, "Ta 5d": {"electrons_per_atom": 2.0, "centre_eV": -5.77, "lower_mark_eV": -6.5, "upper_mark_eV": -5.1}, "F 2p": {"electrons_per_atom": 5.5, "centre_eV": -4.35, "lower_mark_eV": -6.1, "upper_mark_eV": -3.3}}, "shares_within_0.3_eV_of_the_valence_band_top_percent": {"Ag 4d": 88, "F 2p": 9, "Ta 5d": 1, "the rest": 1}, "shares_within_0.3_eV_of_the_conduction_band_bottom_percent": {"Ta 5d": 70, "F 2p": 20, "the rest": 9}, "shares_of_the_highest_filled_state_percent": {"Ag 4d": 86, "F 2p": 13, "the rest": 1}, "shares_of_the_lowest_empty_state_percent": {"Ta 5d": 66, "F 2p": 14, "the rest": 20}}, "structure": {"cell": {"a": 5.273, "c": 16.139}, "sites": [["Ag", "3a", 0, 0, 0], ["Ta", "3b", 0, 0, 0.5], ["F", "18f", 0.0003, 0.2944, 0.5689]], "relaxed_in": "r²SCAN", "starting_structure": "a calculated one from the Alexandria database"}, "ground_state": {"method": "r²SCAN", "program": "our DFT code", "energy_above_hull_meV_per_atom": 6, "magnetic_order": "none"}, "notes_on_the_results": {"notes": ["The remaining notes are on the crystal's structure and ground state.", "The crystal lies 6 meV per atom above another structure of this formula, a measured one (COD 1509333) in space group P4_2/mcm."]}, "run_times": {"this_property": ["Our DFT code, r²SCAN single point with density of states (8 atoms, 6×6×6 k-mesh, 13×13×13 k-mesh for the density of states): 11 s on 16 vCPUs (AMD EPYC)."]}}